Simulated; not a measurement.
{"material": "amorphous As₂₉Sb₂₀Te₅₁", "nominal_atomic_percent": {"As": 29.0, "Sb": 20.0, "Te": 51.0}, "how_its_cells_were_made": "A learned potential (a NEP) cooled 6 melts of about 100 atoms (starting temperature 1200 K) at 0.7 K/ps, under 0.3 GPa, and another, PET-MAD, annealed them. VASP, in r²SCAN+rVV10 without spin, then relaxed each glass's atoms and volume at 0 K. The melts were cooled under a load, which was chosen to bring six trial glasses near their measured densities. So fast a quench leaves more disorder than a real glass has, and the composition may really crystallise or unmix.", "cell": "Number 2 of 6. One cell's values scatter about the glass's.", "atoms_in_the_cell": {"As": 30, "Sb": 20, "Te": 52}, "structure": {"method": "A learned potential's quench, last relaxed in r²SCAN+rVV10 by our DFT code.", "cubic_cell_side_angstrom": 15.043, "positions_angstrom": {"As": [[2.22, 4.37, 13.55], [2.7, 0.5, 2.01], [1.45, 8.14, 11.99], [6.54, 0.61, 1.09], [11.99, 11.33, 4.44], [5.63, 10.79, 9.11], [3.73, 13.01, 9.73], [10.69, 14.78, 1.84], [8.75, 13.46, 1.05], [13.84, 5.92, 3.48], [7.1, 10.7, 11.17], [3.02, 6.87, 10.54], [11.05, 0.35, 13.58], [14.09, 5.95, 10.77], [9.04, 13.9, 13.66], [4.03, 13.25, 7.26], [15.0, 2.45, 2.18], [1.83, 4.76, 11.08], [14.32, 5.91, 13.19], [2.51, 10.32, 11.54], [10.16, 14.95, 4.24], [1.47, 4.34, 1.78], [7.39, 12.07, 7.88], [13.67, 0.26, 8.59], [4.32, 14.22, 3.36], [14.78, 6.02, 1.21], [14.68, 8.28, 10.31], [6.26, 14.28, 7.66], [5.33, 13.46, 1.24], [13.06, 2.54, 9.34]], "Sb": [[5.27, 6.18, 1.55], [6.13, 4.95, 12.58], [14.05, 13.9, 0.81], [4.2, 10.43, 2.39], [9.78, 7.51, 13.35], [11.55, 5.81, 9.92], [8.48, 3.39, 3.33], [1.19, 11.98, 0.37], [2.81, 0.58, 7.59], [12.82, 3.73, 13.64], [1.55, 7.11, 8.24], [7.9, 8.72, 3.4], [14.84, 2.78, 5.44], [1.23, 8.21, 0.77], [8.97, 2.99, 7.82], [5.67, 4.55, 9.18], [4.57, 8.2, 6.1], [12.94, 9.8, 11.67], [11.99, 9.82, 6.76], [9.86, 6.65, 6.02]], "Te": [[14.96, 10.21, 4.4], [12.47, 0.48, 6.24], [12.74, 13.36, 13.43], [8.7, 12.49, 10.12], [9.93, 11.1, 1.22], [6.01, 10.65, 4.57], [10.48, 0.92, 11.06], [10.49, 4.49, 12.31], [3.96, 2.41, 13.06], [12.63, 7.06, 7.14], [2.77, 8.07, 3.16], [0.59, 11.85, 12.52], [9.82, 6.02, 1.64], [10.47, 3.6, 5.38], [6.3, 2.9, 6.93], [3.24, 14.16, 14.81], [4.45, 2.35, 1.2], [9.58, 12.45, 4.75], [0.2, 1.26, 14.86], [11.64, 7.38, 3.26], [12.68, 3.77, 2.38], [3.6, 5.55, 7.0], [3.65, 6.55, 14.13], [6.25, 8.34, 8.4], [5.7, 12.24, 12.8], [9.93, 2.14, 1.19], [11.79, 13.81, 9.73], [9.86, 10.47, 13.56], [7.71, 0.78, 4.45], [2.4, 12.38, 3.61], [3.48, 2.84, 10.22], [9.23, 9.38, 7.04], [7.47, 3.0, 10.88], [14.2, 2.13, 11.69], [7.24, 7.43, 11.94], [1.35, 14.23, 9.59], [6.58, 8.59, 0.88], [7.21, 4.51, 0.12], [13.8, 13.06, 5.14], [0.26, 3.5, 8.12], [13.27, 11.22, 8.76], [8.62, 5.73, 8.48], [6.83, 6.4, 4.56], [12.94, 7.97, 14.02], [2.37, 9.67, 7.41], [4.19, 10.06, 13.54], [10.58, 8.42, 10.69], [5.57, 14.91, 10.14], [1.95, 4.58, 4.39], [7.12, 0.7, 13.57], [1.38, 0.42, 5.19], [14.15, 10.01, 1.77]]}}, "density": {"method": "The volume that VASP's r²SCAN+rVV10 gave after the learned potential's quench.", "known_error": "It was about 4% under the measured density in 32 chalcogenide glasses and films.", "g_per_cm3": 5.52}, "thermal_conductivity": {"method": "Calculated by the harmonic theory of Allen and Feldman, in r²SCAN+rVV10 without spin, by our plane-wave PAW DFT code. That relaxed the cell's atoms again at its volume, to 0.003 eV/Å, and found its force constants by perturbation theory, at 300 eV and Γ. They were interpolated to 4×4×4 wavevectors, with the long-ranged forces of the Born charges. A mode's diffusivity sums its couplings to the others by the heat flux, and we gave that sum's delta function a Gaussian's standard deviation of 0.29 meV, which is four spacings of the lower half of the modes. The modes have Bose–Einstein statistics, and the structure is frozen at every temperature. Anharmonicity, the long free paths of sound waves, any electrons' heat and a film's interfaces are left out.", "known_error": "It usually reads low, and it failed its check on changes. For about 35 chalcogenide glasses and films at room temperature, it gave a median of about 0.75 of the measured value, and 0.6 to 1.15 for eight in ten. Most bulk selenides read about 0.7, as did Ge₂Sb₂Te₅, the best-measured film, while one laboratory's films and two Te-rich glasses mostly read high. It followed the changes among bulk Ge–Ga–Se glasses, but among like tellurides it did worse than assuming none. Other temperatures are unchecked, and many such glasses soften or crystallise below 600 K.", "at_300_k_w_per_m_k": 0.137, "along_x_y_and_z_at_300_k_w_per_m_k": [0.133, 0.138, 0.14], "by_temperature_w_per_m_k": {"100 K": 0.129, "150 K": 0.134, "200 K": 0.136, "250 K": 0.137, "300 K": 0.137, "400 K": 0.137, "500 K": 0.138, "600 K": 0.138}}, "dielectric_response": {"method": "Perturbation theory in r²SCAN+rVV10 by our DFT code, on one shifted k-point, with the ions' part from the harmonic modes at Γ. One soft mode can dominate that part in a cell.", "known_error": "These weren't checked against measurements, and defect levels in a quenched cell's gap can inflate them. In 99 chalcogenide cells the electronic constant was a median 6% above that of a method in VASP, and the static one 9%. In this cell, the program warned that the k-points may be too few for this response.", "electronic_dielectric_constant": 18.1, "static_dielectric_constant": 35.9, "mean_born_charges_e": {"As": 0.38, "Sb": 3.12, "Te": -1.42}}, "run_times": ["r²SCAN+rVV10 relaxation, perturbation theory with a field and Allen–Feldman sums in our DFT code (102 atoms): 3,379 s on 16 vCPUs (AMD EPYC)."]}